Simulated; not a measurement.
{"formula": "C17H10BrNO4", "space_group": "P2_1", "property": "relaxed structure and formation energy", "method": {"name": "r²SCAN+rVV10", "program": "dft", "known_error": "On molecular and organic crystals with hydrogen in our tests, none with a Hubbard U, it put 14 formation energies 0.1 eV per atom below their measured enthalpies, and made volumes 5% too small, on average. Its competing phases and elements may have used any of our builds. Put on one zero, their energies agreed within 0.13 meV per atom in nine of ten, but about one magnetic run in fifty ended in another state."}, "notes": ["A learned potential took the relaxation's first steps, and DFT finished it. No distortion of lower symmetry was looked for, except any that an order of spins or orbitals brings, so the crystal may be unstable against one.", "The hull is built from a list of measured and predicted phases of these elements, in the same method. Most of those were relaxed by a learned potential and then loosely by DFT, which in a few left the potential's cell as it was.", "The formation energy leaves out zero-point energy, which matters with so much hydrogen.", "The cohesive energy is relative to free atoms, and not to free molecules.", "An organic compound can lie far above the hull and still keep, since its bonds change only over high barriers.", "The groups are judged by their atoms' distances, and leave out bonds to metals.", "A label such as C1 counts that element's sites, in the structure's order.", "The formation energy is relative to graphite, H₂ molecules, O₂ molecules, N₂ molecules and solid Br₂.", "Our list of phases has no other structure of this formula, so none was compared.", "In a crystal of molecules, the gap in r²SCAN+rVV10 was typically 35 to 45% narrower than by G₀W₀ in our tests."], "structure": {"cell": {"a": 9.054, "b": 5.403, "c": 14.563, "beta": 93.31}, "sites": [["C", "2a", 0.0142, 0, 0.3313], ["C", "2a", 0.0502, 0.4406, 0.428], ["C", "2a", 0.0846, 0.8864, 0.618], ["C", "2a", 0.1036, 0.6669, 0.6676], ["C", "2a", 0.1358, 0.0306, 0.0156], ["C", "2a", 0.1491, 0.0507, 0.3776], ["C", "2a", 0.1473, 0.9506, 0.1065], ["C", "2a", 0.1656, 0.2729, 0.4245], ["C", "2a", 0.2081, 0.9323, 0.8511], ["C", "2a", 0.2026, 0.8878, 0.9506], ["C", "2a", 0.2233, 0.7328, 0.1314], ["C", "2a", 0.2432, 0.5984, 0.7193], ["C", "2a", 0.2795, 0.671, 0.9754], ["C", "2a", 0.2921, 0.7205, 0.8135], ["C", "2a", 0.2908, 0.5909, 0.066], ["C", "2a", 0.3423, 0.5593, 0.8936], ["C", "2a", 0.3762, 0.7517, 0.7279], ["H", "2a", -0.0008, 0.8279, 0.2938], ["H", "2a", 0.0645, 0.6107, 0.4665], ["H", "2a", 0.0774, 0.1989, 0.9956], ["H", "2a", 0.0984, 0.0592, 0.1594], ["H", "2a", 0.1745, 1.0178, 0.6143], ["H", "2a", 0.2397, 0.9202, 0.3763], ["H", "2a", 0.2321, 0.676, 0.2028], ["H", "2a", 0.2655, 0.4012, 0.7237], ["H", "2a", 0.3519, 0.4248, 0.0855], ["H", "2a", 0.384, 0.9384, 0.7012], ["O", "2a", 0.1535, 0.1044, 0.8074], ["O", "2a", 0.3718, 0.2478, 0.2412], ["O", "2a", 0.419, 0.3758, 0.8906], ["O", "2a", 0.4704, 0.9159, 0.3016], ["N", "2a", 0.4771, 0.1259, 0.2717], ["Br", "2a", 0.3499, 0.3505, 0.4873]], "relaxed_in": "r²SCAN+rVV10", "before_relaxation": {"source": "a measured one from the Crystallography Open Database", "space_group": "P2_1", "cell": {"a": 9.22, "b": 5.499, "c": 14.858, "beta": 93.83}, "sites": [["C", "2a", 0.0191, 0, 0.329], ["C", "2a", 0.0538, 0.4203, 0.4283], ["C", "2a", 0.0785, 0.8716, 0.619], ["C", "2a", 0.0959, 0.6596, 0.6691], ["C", "2a", 0.1384, 0.0253, 0.0122], ["C", "2a", 0.1505, 0.0465, 0.3758], ["C", "2a", 0.1566, 0.9483, 0.1013], ["C", "2a", 0.166, 0.2607, 0.424], ["C", "2a", 0.2008, 0.9245, 0.8498], ["C", "2a", 0.2019, 0.8813, 0.9488], ["C", "2a", 0.2324, 0.7397, 0.1255], ["C", "2a", 0.2348, 0.5947, 0.7211], ["C", "2a", 0.2789, 0.6733, 0.9727], ["C", "2a", 0.2826, 0.7174, 0.8135], ["C", "2a", 0.2964, 0.5967, 0.0616], ["C", "2a", 0.3361, 0.5586, 0.892], ["C", "2a", 0.3654, 0.7518, 0.7297], ["H", "2a", 0.0076, 0.8545, 0.2948], ["H", "2a", 0.0657, 0.5642, 0.4634], ["H", "2a", 0.0854, 0.1684, 0.9955], ["H", "2a", 0.1156, 0.0421, 0.1469], ["H", "2a", 0.1567, 0.9834, 0.6169], ["H", "2a", 0.2285, 0.9339, 0.3749], ["H", "2a", 0.2412, 0.6923, 0.1871], ["H", "2a", 0.258, 0.4172, 0.7191], ["H", "2a", 0.3495, 0.4537, 0.0782], ["H", "2a", 0.3562, 0.9149, 0.7001], ["O", "2a", 0.1459, 0.0929, 0.8081], ["O", "2a", 0.3874, 0.2564, 0.2402], ["O", "2a", 0.4091, 0.3779, 0.8884], ["O", "2a", 0.4792, 0.9323, 0.3014], ["N", "2a", 0.4901, 0.1349, 0.2704], ["Br", "2a", 0.3458, 0.3303, 0.4898]]}}, "values": {"formation_energy_eV_per_atom": -0.066, "energy_above_hull_meV_per_atom": 397, "cohesive_energy_eV_per_atom": 5.28, "band_gap_eV": 2.6, "gap_is_direct": false, "least_direct_gap_eV": 2.65, "density_g_per_cm3": 1.74, "volume_Å3_per_atom": 10.77, "magnetic_order": "none", "covalent_groups_of_non_metals_per_formula_unit": {"C17H10BrNO4": 1}, "dimensions_of_bonding": 0, "is_polar": true, "nearest_neighbours_Å": {"C–H": 1.08, "C–O": 1.21, "O–N": 1.22, "C–C": 1.39, "C–Br": 1.9}, "neighbours": {"C1, C2, C3, C5, C6, C7, C11 and C15": "1 H at 1.08 Å and 2 C at 1.39 to 1.40 Å (C–C–C 118 to 121°)", "C4, C10 and C13": "3 C at 1.39 to 1.48 Å", "C8": "2 C at 1.39 Å (122° apart) and 1 Br at 1.90 Å", "C9 and C16": "1 O at 1.21 to 1.22 Å and 2 C at 1.47 to 1.50 Å", "C12": "1 H at 1.09 Å and 3 C (1 at 1.46, 1 at 1.48 and 1 at 1.56 Å)", "C14": "4 C (2 at 1.50, 1 at 1.51 and 1 at 1.56 Å)", "C17": "1 H at 1.09 Å, 2 C at 1.46 and 1.51 Å and 1 N at 1.49 Å", "H1, H2, H3, H4, H5, H6, H7, H8, H9 and H10": "1 C at 1.08 to 1.09 Å", "O1 and O3": "1 C at 1.21 to 1.22 Å", "O2 and O4": "1 N at 1.22 Å", "N": "2 O at 1.22 Å (125° apart) and 1 C at 1.49 Å", "Br": "1 C at 1.90 Å"}, "lowest_mixture_of_other_formulas": [{"formula": "C", "share_of_atoms": 0.5}, {"formula": "H2O", "space_group": "R-3", "share_of_atoms": 0.273, "formation_energy_eV_per_atom": -1.067, "structure_is_from": "the Materials Project"}, {"formula": "NH4Br", "space_group": "P-43m", "share_of_atoms": 0.182, "formation_energy_eV_per_atom": -0.6, "structure_is_from": "the Materials Project"}, {"formula": "CO2", "space_group": "Pa-3", "share_of_atoms": 0.045, "formation_energy_eV_per_atom": -1.384, "structure_is_from": "the Materials Project"}], "energy_above_that_mixture_meV_per_atom": 397}, "measured": ["Measured at 200 K: a = 9.220 Å, b = 5.499 Å, c = 14.858 Å and β = 93.83° (Das et al., Organic & biomolecular chemistry, 2013; COD 7152783). The relaxed volume is 5.4% smaller. In the measured cell, the relaxed fractional coordinates put every atom but H within 0.16 Å of its measured place, and every H within 0.28 Å. A measured place of H is often rough, above all where it was found with X-rays, which hardly see H and put it too near the atom that it is bonded to."], "notes_on_the_results": {"notes": ["Its volume ends 5% smaller than in the measured structure from which it began. The calculation leaves out thermal and zero-point expansion.", "The strongest bonds, judged by their lengths, form separate C₁₇H₁₀O₄NBr groups, and the shortest contact between those is H–O at 2.29 Å. Between atoms other than H it is O–O at 3.01 Å.", "No moments survive from a start with parallel spins.", "The band gap is indirect, from Γ to a point near k = (0.5, 0.42, −0.01). The least direct gap lies at a point near k = (0.48, 0.36, 0.05). Here k is in the reciprocal axes of the conventional cell."]}, "run_times": {"relaxation_and_ground_state": ["The learned potential PET-MAD, first guess at the structure, which DFT may not use (66 atoms): 37 s on 4 vCPUs (AMD EPYC).", "r²SCAN+rVV10 single point (66 atoms, 12 k-points, spin-polarised): 22 s on 16 vCPUs (Intel Xeon).", "r²SCAN+rVV10 relaxation, 2 runs (66 atoms): 31 s (60 k-points, 2 steps) and 40 s (12 k-points, 14 steps) on 16 vCPUs (AMD EPYC).", "r²SCAN+rVV10 single point with band energies, 3 runs (66 atoms, 16 k-points): from 22 s (bands at 15 k-points) to 30 s (bands at 43 k-points) on 16 vCPUs, summing to 78 s.", "Together these used 48 vCPU-minutes."]}}